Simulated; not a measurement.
{"film": "amorphous Ga–Zn oxide (Ga:Zn = 5:1)", "defect": "one H in an oxygen vacancy", "method": "Plane-wave PAW DFT in VASP 6.6.1, with the potentials In_d, Ga_d_GW, Zn, O and H, at 450 eV, in a periodic amorphous cell of about 72 metal atoms, made self-consistent at the one k-point (¼, ¼, ¼). Each run begins with a rough one in PBEsol, which in a charged cell gives a BRMIX warning, as it starts from neutral atoms. Every run is a single point at a structure that r²SCAN relaxed in our DFT code, in a cell that a learned potential had quenched. A defect's structure is a minimum from a search about one site. It needn't be the lowest there, nor its charge the stable one. The cell has one defect for about 100 O, and a uniform background cancels any charge. Its O are matched to the perfect film's by the least movement, which also names any vacant site, and a distance from the defect is from the nearest of that site and its H. r²SCAN and LAK are meta-GGAs, and HSE06 is a screened hybrid. A hyperfine coupling, as ESR or ENDOR sees it, is between the cell's one unpaired electron and a nucleus, with the atoms at rest, scalar relativity and no spin–orbit coupling. It has an isotropic (Fermi contact) part and a dipolar one, and its principal values include both. The core's polarisation is included for O, and left out for the metals. The nuclear g-factors are 5.586 for ¹H, −0.758 for ¹⁷O, 1.231 for ¹¹⁵In, 1.344 for ⁶⁹Ga and 0.350 for ⁶⁷Zn, from PySCF's table. An atom's spin is that within its own sphere, so the atoms' spins add up to less than one, and H's small sphere holds only about 37% of a neutral H atom's. The spread is the share of the atoms over which the spin lies, by the participation ratio of their spins' sizes. The pattern's standard deviation is that in field of all the ESR lines together, resolved splittings included, from the couplings of all the cell's In, Ga and H, taken as those isotopes, over all directions, at a g of 2 and in a much greater field. It isn't one line's width, and where one nucleus gives most of it, ESR may see separate lines. In, Ga and Zn count as bonded to O within 2.65, 2.35 and 2.5 Å, and to H within 2.45, 2.2 and 2.25, and H to O within 1.3.", "film's_making": "The film is modelled by 8 cubic, periodic and stoichiometric cells of 174 atoms, with no surface and no hydrogen of their own. A learned potential cooled each from a melt, at 10 K/ps from 1,900 to 700 K, at no pressure. r²SCAN relaxed the cells to zero pressure, though a cube keeps a shear stress of about 1 GPa, and aged them: it put a vacancy (neutral, and +2) or a proton at each O, or a hydride beside each metal atom, relaxed, undid that and relaxed again, and kept any form that was over 0.04 eV lower with no O–O or metal–metal bond. A wider search can still find lower ones. A sputtered or ALD film isn't made so, and its structure may differ.", "known_errors": "Such a form is almost never the stable one, and many sites have none. Of about 2,100, 99% lay over the mean of the two neighbouring charges in HSE06, and a neutral H atom by 1.7 to 3.2 eV. In eight small radicals in r²SCAN, each element's largest principal values were on average within 3% of those of PySCF with all electrons. In another, whose spin lies in a p orbital of O, r²SCAN's isotropic part there was 50% too large, and HSE06's 4%. At a Zn with spin in its d shell, the core's term that is left out can exceed the isotropic coupling. In six defects' cells in r²SCAN, four k-points moved the largest isotropic coupling by at most 3%, though in three the gap closed, so a larger cell, which wasn't tried, might not hold the electron so. LAK's and HSE06's values are at r²SCAN's structure, and would differ at their own. No second code has repeated a film.", "lab_check": "Against the largest principal values at ten nuclei, of interstitial Zn in ZnSe, H in CaF₂, muonium in MgO and the radicals ZnH, GaO and InO, HSE06's median miss was 5%, with eight within 30%, which passes our bars of 15% and three quarters. r²SCAN's was 5%, and LAK's 6%. But the only Ga and In among them, in GaO and InO, were 46 and 68% too small in HSE06, 30 and 44% in r²SCAN, and 10 and 12% in LAK. We found no measured coupling of a vacancy, or in a film.", "series": "Hyperfine couplings: single H atoms in oxygen vacancies in amorphous Ga–Zn oxide (Ga:Zn = 5:1)", "cell": {"name": "cell 2, site 161", "atoms_with_no_defect": "Ga60 Zn12 O102", "side_Å": 12.89, "film's_density_g/cm³": 5.2}, "charge": "0", "hydrogen_is": "H on metal", "metals_about_the_vacant_site_in_the_perfect_film": "Ga3", "atoms_within_4_Å_of_the_defect_or_described_below,_by_their_numbers_in_this_cell,_xyz_in_Å": "the vacant site: -0.14 0.25 -0.39; H 173: 0.00 0.00 0.00; Ga 54: 1.18 -0.04 -1.41; Ga 55: -0.26 -0.08 1.69; Ga 16: -1.43 0.12 -1.71; O 149: 0.54 -1.93 1.43; O 129: -2.50 -0.62 -0.35; O 165: 2.30 1.17 -0.48; O 153: -0.93 1.71 1.76; O 99: -0.51 -1.09 -2.73; O 97: 1.84 -1.77 -1.07; O 114: 1.12 0.69 2.72; O 164: -1.87 -1.03 2.24; Ga 34: 0.66 -3.04 -0.16; O 91: 0.72 3.05 -1.80; Ga 1: -2.09 -2.37 0.91; O 73: -2.46 1.52 -2.45; O 148: -1.15 -3.11 -0.59; O 96: 1.81 0.53 -3.12; Ga 30: 1.99 3.01 -0.32; Ga 33: 0.52 2.51 2.72; Ga 49: -3.89 0.43 0.41; Ga 26: 1.15 2.22 -3.46; O 128: 3.47 -0.71 1.58; Ga 46: 3.88 0.63 0.38; O 142: -3.58 2.17 0.12; Ga 28: -0.75 -1.52 -4.47", "about_this_form": ["In r²SCAN this form's highest filled level lies over the conduction edge or within 0.3 eV of it, so in a larger cell the band may take its electrons.", "The perfect film here is a lower form of the cell, to which the search for this defect led."], "electrons": "one more than O²⁻, OH⁻, H⁻ and H₂ need", "spin's_spread": {"r²SCAN": 0.051, "LAK": 0.05, "HSE06": 0.048}, "atom_with_the_most_spin_in_its_sphere": {"r²SCAN": "Ga 16", "LAK": "Ga 16", "HSE06": "Ga 16"}, "nuclei,_which_are_any_H_and_the_atoms_with_the_most_spin_or_contact_density": [{"nucleus": "¹H of atom 173", "neighbours_(and_how_many_O_each_metal_has)": "Ga at 1.71 Å (4 O), Ga at 1.84 Å (3 O); nearest O at 2.47 and 2.60 Å", "spin_in_s,_p_and_d": {"r²SCAN": "0.039 0.005 0.000", "LAK": "0.036 0.005 0.000", "HSE06": "0.038 0.005 0.000"}, "isotropic_coupling_MHz": {"r²SCAN": 157, "LAK": 141, "HSE06": 147}, "principal_values_MHz": {"r²SCAN": [145, 147, 179], "LAK": [128, 130, 164], "HSE06": [135, 137, 171]}}, {"nucleus": "⁶⁹Ga of atom 16", "neighbours": "O at 1.83, 1.87 and 1.89 Å; nearest metal Ga at 2.63 Å", "from_the_defect_Å": 1.85, "in_the_perfect_film": "O at 1.81, 1.84, 1.87 and 1.89 Å; nearest metal Ga at 2.92 Å", "moved_from_there_Å": 0.22, "spin_in_s,_p_and_d": {"r²SCAN": "0.083 0.067 0.010", "LAK": "0.085 0.070 0.010", "HSE06": "0.083 0.070 0.012"}, "isotropic_coupling_MHz": {"r²SCAN": 1661, "LAK": 1695, "HSE06": 1638}, "principal_values_MHz": {"r²SCAN": [1613, 1615, 1755], "LAK": [1642, 1643, 1799], "HSE06": [1588, 1590, 1736]}}, {"nucleus": "⁶⁹Ga of atom 55", "neighbours": "O at 1.88, 1.91, 1.96 and 2.04 Å; H at 1.71 Å; nearest metal Ga at 2.89 Å", "from_the_defect_Å": 1.71, "in_the_perfect_film": "O at 1.89, 1.91, 1.95, 2.00 and 2.01 Å; nearest metal Ga at 2.90 Å", "moved_from_there_Å": 0.17, "spin_in_s,_p_and_d": {"r²SCAN": "0.038 0.047 0.011", "LAK": "0.038 0.047 0.010", "HSE06": "0.039 0.049 0.011"}, "isotropic_coupling_MHz": {"r²SCAN": 744, "LAK": 711, "HSE06": 738}, "principal_values_MHz": {"r²SCAN": [711, 714, 808], "LAK": [677, 680, 777], "HSE06": [704, 706, 804]}}, {"nucleus": "⁶⁹Ga of atom 54", "neighbours": "O at 1.89, 1.89 and 1.91 Å; H at 1.84 Å; nearest metal Ga at 2.63 Å", "from_the_defect_Å": 1.7, "in_the_perfect_film": "O at 1.85, 1.86, 1.87 and 1.87 Å; nearest metal Ga at 2.92 Å", "moved_from_there_Å": 0.2, "spin_in_s,_p_and_d": {"r²SCAN": "0.042 0.040 0.010", "LAK": "0.041 0.041 0.010", "HSE06": "0.046 0.044 0.011"}, "isotropic_coupling_MHz": {"r²SCAN": 838, "LAK": 818, "HSE06": 905}, "principal_values_MHz": {"r²SCAN": [805, 809, 901], "LAK": [780, 786, 887], "HSE06": [869, 873, 973]}}, {"nucleus": "¹⁷O of atom 99", "neighbours_(and_how_many_O_each_metal_has)": "Ga at 1.80 Å (4 O), Ga at 1.83 Å (3 O)", "from_the_defect_Å": 2.72, "in_the_perfect_film": "Ga at 1.80 Å (4 O), Ga at 1.81 Å (4 O)", "moved_from_there_Å": 0.17, "spin_in_s,_p_and_d": {"r²SCAN": "0.014 0.074 0.000", "LAK": "0.014 0.076 0.000", "HSE06": "0.015 0.072 0.000"}, "isotropic_coupling_MHz": {"r²SCAN": -130, "LAK": -131, "HSE06": -132}, "principal_values_MHz": {"r²SCAN": [-115, -115, -160], "LAK": [-116, -117, -159], "HSE06": [-116, -117, -162]}}, {"nucleus": "¹⁷O of atom 73", "neighbours_(and_how_many_O_each_metal_has)": "Ga at 1.89 Å (4 O), Ga at 1.89 Å (3 O), Ga at 1.90 Å (4 O)", "from_the_defect_Å": 3.35, "in_the_perfect_film": "Ga at 1.89 Å (4 O), Ga at 1.89 Å (4 O), Ga at 1.90 Å (4 O)", "moved_from_there_Å": 0.11, "spin_in_s,_p_and_d": {"r²SCAN": "0.007 0.024 0.000", "LAK": "0.007 0.029 0.000", "HSE06": "0.007 0.024 0.000"}, "isotropic_coupling_MHz": {"r²SCAN": -63.9, "LAK": -64.8, "HSE06": -59.7}, "principal_values_MHz": {"r²SCAN": [-58.7, -58.8, -74.2], "LAK": [-59.3, -59.4, -75.8], "HSE06": [-54.4, -54.7, -69.9]}}, {"nucleus": "⁶⁹Ga of atom 28", "neighbours": "O at 1.80, 1.84, 1.85 and 1.88 Å; nearest metal Ga at 3.09 Å", "from_the_defect_Å": 4.49, "in_the_perfect_film": "O at 1.80, 1.84, 1.86 and 1.88 Å; nearest metal Ga at 3.10 Å", "moved_from_there_Å": 0.06, "spin_in_s,_p_and_d": {"r²SCAN": "0.011 0.007 0.001", "LAK": "0.010 0.007 0.001", "HSE06": "0.010 0.007 0.001"}, "isotropic_coupling_MHz": {"r²SCAN": 225, "LAK": 204, "HSE06": 195}, "principal_values_MHz": {"r²SCAN": [219, 220, 235], "LAK": [198, 199, 215], "HSE06": [190, 190, 206]}}], "ESR_pattern's_standard_deviation_mT": {"whole": {"r²SCAN": 80.8, "LAK": 81.0, "HSE06": 80.9}, "without_the_nucleus_that_adds_most": {"r²SCAN": 46.0, "LAK": 44.3, "HSE06": 47.5}}, "run_times": ["r²SCAN single point with spin, and hyperfine couplings, in VASP (174 atoms): 1,296 s on 16 vCPUs (Intel Xeon).", "LAK single point with spin, and hyperfine couplings, in VASP (174 atoms): 1,558 s on 16 vCPUs (Intel Xeon).", "HSE06 single point with spin, and hyperfine couplings, in VASP (174 atoms): 3,261 s on 32 vCPUs (Intel Xeon)."]}